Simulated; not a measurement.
{"formula": "SnGeO4", "space_group": "I4_1md", "property": "point defect", "of": {"defect": "Al on Sn's site"}, "method": {"name": "r²SCAN supercell at one k-point, searched from several starting structures in PBEsol, relaxed in VASP, given its energies by single points in our DFT code, corrected for its size, and set against HSE06's band edges", "program": "VASP 6.6.1 for the supercells' structures, with our DFT code for their energies, our DFT code for the band edges and the permittivity, and pydefect 0.10.1 for the correction", "known_error": "Twenty-four acceptors' levels were 0.26 eV from measured ones on average, and mostly too deep, and localised holes were up to 0.8 eV too deep; formation energies were 0.5 eV off for Schottky and Frenkel pairs, nearly all in halides, and a like calculation of neutral oxygen vacancies was 0.8 eV off. All those tests but the oxygen vacancies' had VASP's energies for the supercells, and not our DFT code's. The cells weren't relaxed again in our DFT code, which would usually change the energies only slightly. A capture's relaxation and emission peak are more sensitive to that."}, "notes": ["Charges from +1 to −1 were calculated, in a supercell of 96 atoms whose images lie 11.0 Å apart. There, at one mean-value k-point, away from Γ, VASP relaxed nine defect structures with PBEsol, and then, with r²SCAN, the best at each charge that the defect held. A relaxation stops, often at its first step in the second functional, once it is predicted to gain under 4 meV more in the first or 8 meV in the second, and that gain is counted. One that runs out of steps may have up to 50 meV left. The size correction (after Kumagai and Oba) uses a static permittivity of 10.1 to 17.8 by axis.", "The remaining notes are on the crystal's structure and ground state.", "The gap of an oxide of Zn, Cd, In or tetravalent Sn in r²SCAN is often half the real one."], "caution": "Some of these results are doubtful; see the notes after them.", "values": {"host_band_gap_eV": 3.06, "stable_charges": [0, -1], "further_charges_may_be_stable": true, "transition_levels": [{"charges": "0/-1", "above_valence_band_eV": 0.92, "below_conduction_band_eV": 2.14, "kind": "hole localised at the defect"}], "formation_energy_with_fermi_level_at_valence_band_top_eV": {"0": 1.71, "-1": 2.62}, "formation_energy_with_fermi_level_in_mid_gap_eV": 1.09, "growth_for_these_energies": {"favours_the_defect": "most", "chemical_potentials_from_elements_at_0_K_eV": {"Al": -6.67, "Sn": -3.41}, "in_equilibrium_with": ["the phases into which the crystal would decompose, in its place", "O₂ gas at 1000 K and 1 bar", "solid GeO₂ from the Materials Project", "solid SnO₂ from the Materials Project", "solid Al₂GeO₅ (structure by analogy)"]}, "unpaired_electrons": {"0": 1, "-1": 0}, "capture_of_a_carrier": {"charge_before": 0, "captures": "electron", "zero_phonon_line_eV": 2.14, "relaxation_energy_eV": 1.04, "mean_phonon_energy_meV": 64, "huang_rhys_factor": 16.2, "classical_barrier_to_nonradiative_capture_eV": 0.29, "emission_peak_if_radiative_eV": 1.1, "emission_width_at_300_K_eV": 0.66}}, "structure": {"cell": {"a": 6.506, "c": 6.074}, "sites": [["Sn", "4a", 0, 0, 0], ["Ge", "4a", 0, 0, 0.497], ["O", "8b", 0, 0.1902, 0.2671], ["O", "8b", 0, 0.1944, 0.7327]], "relaxed_in": "r²SCAN", "starting_structure": "a calculated one from the Alexandria database"}, "ground_state": {"method": "r²SCAN", "program": "our DFT code", "energy_above_hull_meV_per_atom": 50, "magnetic_order": "none"}, "notes_on_the_results": {"notes": ["Aligned by the mean electrostatic potential, HSE06's valence-band top lies 0.91 eV below r²SCAN's, and its conduction-band bottom 0.25 eV above r²SCAN's, whose gap is 1.90 eV with the supercell's settings. These values leave out spin–orbit coupling, which hardly changes the ground state's gap. Unless it is said below, a deep level stays put while those edges move, so its depth changes by that edge's shift.", "The formation energies and levels are from single points in our DFT code with r²SCAN, at the same k-point, on the structures that VASP relaxed: the perfect cell's and the defect's at charges of +1, 0 and −1, and also as the trapped hole distorts it. The elements' energies are our DFT code's too, as the chemical potentials are. The structures, the spins, the orbitals that decide which states count and the relaxation that follows a capture are VASP's. So are r²SCAN's own gap and band edges above.", "At the level (0/−1) the hole is localised on a single O (one with 1 Al, 1 Ge and 1 Sn neighbours). Its energy is taken from the orbital that it empties, in the distorted cell with that orbital filled, since r²SCAN would spread it out, and moves with the valence-band top from r²SCAN to HSE06. It isn't known whether the defect can turn positive, since no starting structure put a second hole into the first one's distortion.", "At a charge of −1, it has 6 O at 1.91 to 1.96 Å, where Sn had 6 O at 2.02 to 2.06 Å. At a charge of 0 the defect has the localised hole. 75% of its orbital is on one O. The O's bond to Ge, of 1.87 Å, lengthens by 0.12 Å, its bond to Al, of 1.92 Å, lengthens by 0.10 Å, and its bond to Sn, of 2.03 Å, lengthens by 0.12 Å.", "These energies put the crystal 50 meV per atom above its competing phases of other formulas, so it is taken as level with them, which narrows the chemical potentials' range or fixes them.", "At a charge of 0 the defect can capture an electron from the conduction-band bottom, which frees 2.14 eV. The atoms then move, by 1.9 amu^½ Å in mass-weighted distance, and give 1.04 eV to phonons, so the emission peaks at 1.10 eV. Of that relaxation, 0.32 eV is the correction for the cell's size, mostly for the ions' polarisation beyond it. The motion and its forces are only those within the cell. By the forces that set off that motion, the phonons' mean energy is 64 meV, and so the Huang–Rhys factor is 16. That makes the band 0.61 eV wide at half its height in the cold, and 0.66 eV at 300 K. The two states' parabolas cross 0.29 eV up, which is the classical barrier to capture without light. Any error in HSE06's gap passes into these energies. Stiff modes rule the phonons' mean energy, so the Huang–Rhys factor is a lower bound. In our tests in GaN, this method's emission peaks were 0.15 to 0.9 eV too low.", "O₂ is taken as no richer than at 1000 K and 1 bar, and all else is at 0 K. With the Fermi level less than 0.43 eV below the conduction-band bottom its energy is below zero, so it would form until it had pushed the Fermi level back.", "Only the nearest neighbours are listed, so longer bonds may be left out. HSE06 often makes so wide a gap too narrow, by a few tenths of an eV or, in the widest, by over 2 eV, so levels may lie further from one edge or both than is given, and one just inside the true gap may be missed. The edges' error also passes into the formation energies of charged states, and of those with a shallow or localised carrier."]}, "run_times": {"this_property": ["Our DFT code, r²SCAN single point (12 atoms, 4×4×4 k-mesh): 8 s on 4 vCPUs (AMD EPYC).", "Our DFT code, HSE06 single point (12 atoms, 4×4×4 k-mesh): 16 s on 16 vCPUs (AMD EPYC).", "Our DFT code, r²SCAN single point with band energies (12 atoms, 192 k-points, bands at 4 k-points): 11 s on 4 vCPUs (AMD EPYC).", "Our DFT code, r²SCAN DFPT Γ-point phonons, permittivity and Born charges with their ground state (12 atoms, 5×5×5 k-mesh, further k-points of its own for the field's response): 35 s on 16 vCPUs (AMD EPYC).", "pydefect, finite-size charge corrections, 18 runs: 2 to 3 s each on 4 vCPUs, summing to 38 s.", "Our DFT code, r²SCAN single point, 5 runs (96 atoms, 1 k-point): from 82 s (charged cell) to 3.8 min (spin-polarised) on 4 vCPUs (Intel Xeon), summing to 10 min.", "Our DFT code, r²SCAN single point with band energies (12 atoms, 192 k-points, bands at 18 k-points): 47 s on 4 vCPUs (Intel Xeon).", "Its runs, timed or not, include those on the perfect crystal, and any on an element, but not those behind its hull of competing phases."]}}